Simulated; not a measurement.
{"formula": "Ag2HgSiTe3Se", "space_group": "Cm", "property": "band gap under pressure", "method": {"name": "r²SCAN+rVV10, from cells of slightly less and more volume with the shape and atoms relaxed, at 0 K", "program": "dft", "known_error": "In our tests of r²SCAN on nine mostly stiff crystals without moments, the gap's dE/d ln V was on average 1.0 eV from the measured one and its dE/dP 7 meV per GPa, though a soft crystal's error per GPa can be many times that."}, "notes": ["The remaining notes are on the crystal's structure and ground state.", "The ground state's two gaps alone don't show whether spin–orbit coupling has inverted the bands.", "r²SCAN+rVV10 puts Cu's and Ag's filled d levels too high, so such a compound's gap is typically 0.6 to 1.1 eV too narrow, and can close."], "caution": "Some of these results are doubtful; see the notes after them.", "structure": {"cell": {"a": 8.889, "b": 8.701, "c": 7.447, "beta": 125.55}, "sites": [["Ag", "4b", 0, 0.2259, 0], ["Hg", "2a", 0.4059, 0, 0.4877], ["Si", "2a", 0.9628, 0, 0.532], ["Te", "2a", 0.3158, 0, 0.7897], ["Te", "4b", 0.3719, 0.2748, 0.27], ["Se", "2a", 0.8376, 0, 0.7218]], "relaxed_in": "r²SCAN+rVV10", "starting_structure": "a calculated one from the Open Quantum Materials Database"}, "values": {"gap_slope_with_pressure_meV_per_GPa": null, "gap_slope_with_log_volume_eV": null, "least_direct_gap_slope_with_log_volume_eV": null, "hydrostatic_bulk_modulus_GPa": 38.1}, "ground_state": {"method": "r²SCAN+rVV10", "program": "dft", "energy_above_hull_meV_per_atom": 45, "band_gap_eV": 0.51, "band_gap_with_spin_orbit_eV": 0.42, "magnetic_order": "none"}, "notes_on_the_results": {"notes": ["With 2% less and more volume (steps of 0.02 in ln V), and the shape and atoms relaxed, the pressure changes by +0.79 and −0.73 GPa, which is a bulk modulus of 38.1 GPa. Each 1% of volume changes a by 0.40%, b by 0.25% and c by 0.37%, and the angles too.", "The r²SCAN+rVV10 gap changes by +18 meV when squeezed and by −47 meV when stretched. Those make no single slope. The squeezed side alone gives a dE/d ln V of −0.91 eV and the stretched side −2.37, and neither counts as a result.", "The least direct gap changes by +56 meV when squeezed and by −47 meV when stretched. Those make no single slope. The squeezed side alone gives a dE/d ln V of −2.80 eV and the stretched side −2.37, and neither counts as a result.", "Spin–orbit coupling may invert the bands, and these values, which leave it out, could then be far off.", "The remaining notes are on the crystal's structure and ground state.", "The crystal's relaxation moved far from the starting structure."]}, "run_times": {"this_property": ["r²SCAN+rVV10 relaxation in a fixed cell, 9 runs (8 atoms, 180 k-points): from 19 s (4 steps) to 43 s (6 steps) on 16 vCPUs (AMD EPYC), summing to 4.0 min.", "r²SCAN+rVV10 single point with band energies, 3 runs (8 atoms, 100 k-points, bands at 58 k-points): 10 to 11 s each on 16 vCPUs (AMD EPYC), summing to 32 s.", "Together these used 73 vCPU-minutes."]}}